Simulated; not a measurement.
{"material": "amorphous Al₀.₈La₀.₂O₁.₅ on monolayer WSe₂", "family": "amorphous insulators on monolayer channels", "design": {"channel": "WSe2", "host": "Al", "guest": "La", "share": 0.2, "nitrogen": 0}, "what": "one periodic stack of amorphous Al₀.₈La₀.₂O₁.₅ and monolayer WSe₂, with two interfaces", "formula": "Al43La11W12H8O85Se24", "method": "A stack is periodic, with one perfect trigonal prismatic sheet of 12 formula units between the two faces of a film of the insulator. The film was melted and quenched alone by the learned potential PET-MAD, with every mass set to 25 u, and four hydrogens on each face, which extra anions balance (two H₂O in an oxide). Restraints kept it within 21 Å, the anions apart, and each hydrogen on an anion near its face. That potential, with D3's dispersion, laid the sheet on the film and set the stack's height. Then r²SCAN+rVV10 relaxed its atoms for up to about eight steps at Γ, and r²SCAN at one other k-point lined up the sheet and the film's middle by the potentials at their atoms. The insulator's edges are medians over 6 cells of the glass alone, which PET-MAD quenched and r²SCAN relaxed. They are from PBE0 with 1/ε∞ of exact exchange, in one snapshot of PET-MAD's zero-point and 300 K vibrations. The sheet is cut from the 2H crystal, as r²SCAN+rVV10 relaxes that. Its edges are the free sheet's in HSE06, each moved as spin–orbit coupling moves r²SCAN's. The code is our DFT code, but for the crystal, the spin–orbit shifts and the glass's ε∞, which are VASP's.", "check_against_measurements": {"summary": "This method failed its check, against 20 barriers for holes by photoemission on MoS₂ and WS₂ of one or more layers. A change of insulator was 1.31 eV off (root mean square), where 0.5 was allowed and predicting no change gives 1.28. The values were 1.0 eV off, and the worst, one each of TiO₂ and ZnO, 2.5 eV. Three changes of channel on silica were 0.95 eV off, against 0.57. Six conduction edges by internal photoemission were from 0.4 eV too low to 1.4 eV too high. These figures are from before hydrogen was tethered to the anions in the melt. The channel's gap, which the barrier for electrons subtracts, is unchecked, as are the density, the permittivity and the bonds.", "properties": {}}, "caveats": ["The barriers rest on the dipoles of the film's faces, which the potential and the assumed amount of hydrogen set, and the standard errors leave that out. The potential feels no long-range field, and nothing keeps a film unpolarised. So a stack's barriers are for the film's middle, between faces whose own can differ by 2 eV. An insulator that is grown on a sheet may meet it quite differently, and its screening of the sheet's gap isn't included.", "A stack has a gap if r²SCAN gives it over 0.3 eV at its one k-point. The others are averaged in, and the mean is unsound if they are the majority.", "By our own rule, a cell is partly crystallised if its cations' strongest Bragg peak is over half a perfect crystal's. Glassy ones have 0.15 to 0.4 of it, and some lie between.", "The hybrid's gaps of these glasses can miss those of real films by about 2 eV either way. Silica's is 9.9 eV against a measured 8.9 (Afanas'ev and Stesmans, 2000).", "The quick quench leaves defects in some films, such as molecules of water, or silicon with under four anions."], "this_stack": {"electron_barrier_ev": 2.227, "hole_barrier_ev": 2.735, "r2scan_gap_at_one_k_point_ev": 2.282}, "mean_of_all_stacks": {"electron_barrier_ev": 1.882, "hole_barrier_ev": 3.079, "percent_with_a_gap": 100.0}, "partly_crystallised": false, "strongest_bragg_peak_of_the_cations": 0.165, "closest_pair_across_without_hydrogen": {"atoms": "Se–O", "angstrom": 2.85}, "hydrogens_on_no_anion": 0, "oxygens_with_two_or_more_hydrogens": 0, "quench_ps": 14.7, "structure_from_learned_potential": {"lattice_angstrom": [[11.424, 0.0, 0.0], [-5.712, 9.894, 0.0], [0.0, 0.0, 27.199]], "sites_fractional": [["W", 0.1483, 0.6715, 0.0605], ["Se", 0.816, 0.3385, 0.9991], ["Se", 0.8171, 0.3397, 0.1216], ["W", 0.3167, 0.0076, 0.061], ["Se", 0.983, 0.6722, 0.9989], ["Se", 0.9821, 0.6724, 0.1212], ["W", 0.1502, 0.1726, 0.0598], ["Se", 0.8177, 0.8398, 0.9982], ["Se", 0.8157, 0.8386, 0.1199], ["W", 0.3152, 0.5042, 0.0587], ["Se", 0.9837, 0.173, 0.9985], ["Se", 0.9833, 0.1722, 0.1212], ["W", 0.4837, 0.8397, 0.06], ["Se", 0.1482, 0.5054, 0.9989], ["Se", 0.1504, 0.5051, 0.1211], ["W", 0.4832, 0.3389, 0.0599], ["Se", 0.1513, 0.0061, 0.9989], ["Se", 0.1485, 0.006, 0.1215], ["W", 0.6497, 0.672, 0.0588], ["Se", 0.3167, 0.3376, 0.9982], ["Se", 0.3165, 0.3401, 0.1208], ["W", 0.8175, 0.0066, 0.0596], ["Se", 0.4828, 0.6732, 0.9975], ["Se", 0.4815, 0.6708, 0.1192], ["W", 0.6499, 0.1732, 0.0606], ["Se", 0.316, 0.8407, 0.0012], ["Se", 0.3167, 0.8384, 0.1214], ["W", 0.8159, 0.5053, 0.06], ["Se", 0.4833, 0.172, 0.9992], ["Se", 0.4839, 0.1738, 0.122], ["W", 0.9839, 0.8396, 0.0597], ["Se", 0.6499, 0.5044, 0.9983], ["Se", 0.6493, 0.5072, 0.1207], ["W", 0.9826, 0.3385, 0.0601], ["Se", 0.6497, 0.0074, 0.9994], ["Se", 0.6507, 0.0051, 0.121], ["O", 0.6556, 0.4855, 0.4977], ["O", 0.908, 0.2895, 0.587], ["O", 0.5595, 0.9406, 0.4915], ["O", 0.0304, 0.5344, 0.8893], ["O", 0.1396, 0.4756, 0.4566], ["O", 0.9885, 0.768, 0.701], ["O", 0.6871, 0.6545, 0.3394], ["O", 0.6557, 0.8549, 0.5748], ["La", 0.4348, 0.0623, 0.7632], ["O", 0.3599, 0.2553, 0.6159], ["O", 0.6979, 0.8848, 0.2868], ["Al", 0.8917, 0.5982, 0.6742], ["O", 0.7742, 0.2961, 0.3613], ["O", 0.9338, 0.9453, 0.6058], ["Al", 0.5437, 0.8004, 0.5244], ["O", 0.5373, 0.6092, 0.8159], ["Al", 0.6668, 0.4264, 0.5575], ["O", 0.3558, 0.0115, 0.5891], ["Al", 0.2347, 0.9643, 0.5431], ["Al", 0.1072, 0.0792, 0.6086], ["O", 0.7654, 0.1025, 0.6649], ["Al", 0.3906, 0.4051, 0.5849], ["Al", 0.2202, 0.5715, 0.7708], ["Al", 0.6854, 0.5929, 0.8161], ["O", 0.1539, 0.0151, 0.6598], ["O", 0.5567, 0.1742, 0.4423], ["Al", 0.0905, 0.9862, 0.7217], ["O", 0.971, 0.6404, 0.4887], ["O", 0.2988, 0.3987, 0.3771], ["O", 0.8207, 0.2211, 0.8248], ["O", 0.6987, 0.4357, 0.3116], ["O", 0.4448, 0.1102, 0.2593], ["Al", 0.1561, 0.6784, 0.8588], ["Al", 0.2537, 0.9612, 0.4179], ["Al", 0.7145, 0.0497, 0.8303], ["Al", 0.5548, 0.3233, 0.4653], ["Al", 0.409, 0.8039, 0.3696], ["O", 0.2972, 0.1134, 0.3864], ["Al", 0.9313, 0.2159, 0.6395], ["O", 0.7929, 0.6878, 0.4295], ["O", 0.135, 0.1459, 0.7481], ["Al", 0.5591, 0.7769, 0.2448], ["O", 0.5225, 0.5043, 0.7065], ["Al", 0.8215, 0.8948, 0.5556], ["Al", 0.1828, 0.4567, 0.3978], ["O", 0.5982, 0.7764, 0.7367], ["O", 0.4752, 0.6625, 0.2961], ["O", 0.6588, 0.4446, 0.7865], ["O", 0.436, 0.2445, 0.7282], ["La", 0.2889, 0.3142, 0.6935], ["O", 0.2095, 0.4301, 0.2809], ["O", 0.8313, 0.7508, 0.5328], ["O", 0.5394, 0.9652, 0.8187], ["O", 0.9054, 0.6992, 0.6197], ["O", 0.7925, 0.988, 0.7905], ["Al", 0.2936, 0.603, 0.5915], ["O", 0.0003, 0.3297, 0.6896], ["O", 0.8437, 0.4966, 0.5661], ["Al", 0.9472, 0.6849, 0.4288], ["Al", 0.7917, 0.0614, 0.2987], ["O", 0.5945, 0.4001, 0.4036], ["La", 0.1909, 0.6776, 0.4892], ["Al", 0.644, 0.1575, 0.6759], ["Al", 0.0386, 0.3566, 0.2925], ["O", 0.3231, 0.5199, 0.7448], ["O", 0.5659, 0.8151, 0.383], ["Al", 0.8605, 0.4537, 0.3304], ["Al", 0.4741, 0.0125, 0.4658], ["Al", 0.9642, 0.4604, 0.5927], ["Al", 0.4983, 0.6033, 0.7513], ["O", 0.1751, 0.6633, 0.728], ["O", 0.6198, 0.7385, 0.4848], ["O", 0.3503, 0.504, 0.6219], ["O", 0.1739, 0.0799, 0.5466], ["O", 0.6263, 0.7049, 0.2064], ["Al", 0.628, 0.5623, 0.6534], ["O", 0.8853, 0.571, 0.378], ["Al", 0.7168, 0.5567, 0.3788], ["O", 0.4247, 0.9147, 0.3234], ["O", 0.4871, 0.9976, 0.6899], ["Al", 0.3308, 0.5257, 0.3215], ["O", 0.9094, 0.9354, 0.711], ["Al", 0.7734, 0.85, 0.7555], ["O", 0.1213, 0.7982, 0.5598], ["O", 0.2894, 0.6201, 0.3681], ["Al", 0.2472, 0.2196, 0.5032], ["Al", 0.6231, 0.7577, 0.3342], ["Al", 0.2793, 0.2516, 0.4099], ["O", 0.0001, 0.5396, 0.6509], ["O", 0.9317, 0.1917, 0.273], ["O", 0.376, 0.6883, 0.5367], ["O", 0.9193, 0.5447, 0.7368], ["O", 0.3498, 0.7401, 0.6327], ["O", 0.2742, 0.3571, 0.5375], ["La", 0.234, 0.8432, 0.6519], ["O", 0.3724, 0.8941, 0.4167], ["O", 0.6103, 0.2362, 0.6285], ["O", 0.8582, 0.201, 0.4482], ["O", 0.1893, 0.9165, 0.7498], ["O", 0.9671, 0.4599, 0.2864], ["O", 0.4848, 0.8662, 0.2244], ["Al", 0.6119, 0.3731, 0.7272], ["Al", 0.8919, 0.8276, 0.6554], ["O", 0.0784, 0.2052, 0.6294], ["O", 0.7125, 0.7365, 0.6562], ["O", 0.5763, 0.4915, 0.5929], ["O", 0.3076, 0.9851, 0.4848], ["La", 0.486, 0.7712, 0.8603], ["La", 0.7553, 0.9599, 0.4399], ["Al", 0.9381, 0.686, 0.5532], ["O", 0.701, 0.9624, 0.887], ["O", 0.8811, 0.0257, 0.5132], ["Al", 0.4827, 0.978, 0.2657], ["O", 0.1261, 0.5363, 0.5654], ["O", 0.0545, 0.4339, 0.7743], ["La", 0.5446, 0.2063, 0.3528], ["O", 0.0375, 0.3513, 0.3633], ["O", 0.3844, 0.2795, 0.4633], ["O", 0.0502, 0.6901, 0.8168], ["O", 0.5373, 0.2642, 0.5381], ["Al", 0.0634, 0.7296, 0.7543], ["O", 0.2754, 0.6489, 0.8269], ["O", 0.7517, 0.5596, 0.8699], ["O", 0.8032, 0.7363, 0.7859], ["O", 0.8113, 0.0715, 0.3627], ["O", 0.1404, 0.1989, 0.4523], ["Al", 0.875, 0.2369, 0.386], ["O", 0.7172, 0.4858, 0.6772], ["O", 0.1011, 0.8211, 0.416], ["La", 0.5811, 0.8542, 0.6563], ["O", 0.6693, 0.2482, 0.7315], ["O", 0.2923, 0.8125, 0.8898], ["La", 0.0105, 0.2721, 0.5085], ["La", 0.9613, 0.1938, 0.76], ["Al", 0.7114, 0.6562, 0.4862], ["O", 0.6608, 0.1054, 0.2802], ["Al", 0.025, 0.4859, 0.7112], ["Al", 0.4642, 0.1857, 0.596], ["La", 0.8555, 0.4393, 0.8176], ["H", 0.6895, 0.4949, 0.2888], ["H", 0.7074, 0.7108, 0.2192], ["H", 0.7074, 0.1834, 0.2591], ["H", 0.3613, 0.0987, 0.2468], ["H", 0.2866, 0.8526, 0.9202], ["H", 0.0469, 0.4943, 0.9176], ["H", 0.7765, 0.9861, 0.9083], ["H", 0.8102, 0.63, 0.8921]]}, "structure_after_r2scan": {"lattice_angstrom": [[11.424, 0.0, 0.0], [-5.712, 9.894, 0.0], [0.0, 0.0, 27.199]], "sites_fractional": [["W", 0.1924, 0.7826, 0.0566], ["Se", 0.8583, 0.4478, 0.9949], ["Se", 0.8584, 0.45, 0.1179], ["W", 0.3588, 0.1174, 0.0566], ["Se", 0.027, 0.7831, 0.9944], ["Se", 0.0252, 0.7823, 0.1175], ["W", 0.1921, 0.2829, 0.0564], ["Se", 0.8601, 0.9503, 0.9949], ["Se", 0.8579, 0.9481, 0.1173], ["W", 0.3589, 0.6158, 0.0566], ["Se", 0.0255, 0.2831, 0.9951], ["Se", 0.0253, 0.2821, 0.1182], ["W", 0.5259, 0.9501, 0.0556], ["Se", 0.1914, 0.6146, 0.9961], ["Se", 0.1927, 0.6161, 0.1184], ["W", 0.5262, 0.4499, 0.0559], ["Se", 0.1926, 0.1169, 0.9949], ["Se", 0.1916, 0.1161, 0.118], ["W", 0.6919, 0.7821, 0.0554], ["Se", 0.3588, 0.4495, 0.9948], ["Se", 0.3596, 0.4495, 0.1178], ["W", 0.8587, 0.1163, 0.0563], ["Se", 0.5235, 0.7812, 0.9941], ["Se", 0.5268, 0.7846, 0.1164], ["W", 0.6919, 0.2827, 0.0565], ["Se", 0.3587, 0.9515, 0.9957], ["Se", 0.3599, 0.9499, 0.1178], ["W", 0.8597, 0.6158, 0.0554], ["Se", 0.5257, 0.2829, 0.9949], ["Se", 0.5257, 0.284, 0.118], ["W", 0.0262, 0.9495, 0.0561], ["Se", 0.6924, 0.6157, 0.994], ["Se", 0.6945, 0.617, 0.1165], ["W", 0.0249, 0.4487, 0.0569], ["Se", 0.6929, 0.1176, 0.9947], ["Se", 0.6916, 0.1153, 0.1178], ["O", 0.6479, 0.4583, 0.4984], ["O", 0.8994, 0.2644, 0.5883], ["O", 0.5536, 0.9151, 0.4913], ["O", 0.0258, 0.5034, 0.8892], ["O", 0.1245, 0.4458, 0.4576], ["O", 0.9817, 0.7446, 0.7038], ["O", 0.6805, 0.6335, 0.3401], ["O", 0.6455, 0.8287, 0.5755], ["La", 0.4276, 0.0371, 0.7646], ["O", 0.3521, 0.2298, 0.6165], ["O", 0.6774, 0.8552, 0.284], ["Al", 0.886, 0.5754, 0.6761], ["O", 0.7639, 0.2686, 0.362], ["O", 0.9231, 0.921, 0.6068], ["Al", 0.5344, 0.7747, 0.5249], ["O", 0.5298, 0.5813, 0.8173], ["Al", 0.6588, 0.4, 0.5584], ["O", 0.3471, 0.9857, 0.59], ["Al", 0.2261, 0.9391, 0.5441], ["Al", 0.097, 0.0536, 0.6093], ["O", 0.7573, 0.0756, 0.6659], ["Al", 0.3821, 0.3796, 0.5856], ["Al", 0.2142, 0.5455, 0.7719], ["Al", 0.6786, 0.5663, 0.8177], ["O", 0.1417, 0.9872, 0.6603], ["O", 0.5467, 0.1476, 0.4427], ["Al", 0.0807, 0.9572, 0.7228], ["O", 0.961, 0.6143, 0.49], ["O", 0.2875, 0.3722, 0.3778], ["O", 0.8165, 0.1974, 0.8269], ["O", 0.6897, 0.413, 0.3132], ["O", 0.4248, 0.0852, 0.263], ["Al", 0.1515, 0.6515, 0.8607], ["Al", 0.2442, 0.9347, 0.419], ["Al", 0.7085, 0.0268, 0.8327], ["Al", 0.5459, 0.2971, 0.4659], ["Al", 0.3972, 0.7768, 0.371], ["O", 0.2881, 0.0871, 0.3874], ["Al", 0.9227, 0.19, 0.6406], ["O", 0.7835, 0.6635, 0.4305], ["O", 0.1264, 0.1188, 0.7483], ["Al", 0.5299, 0.7469, 0.2447], ["O", 0.5163, 0.4782, 0.7077], ["Al", 0.8108, 0.8671, 0.5567], ["Al", 0.1693, 0.4273, 0.3991], ["O", 0.5904, 0.7497, 0.7384], ["O", 0.4599, 0.6321, 0.2969], ["O", 0.6517, 0.4186, 0.7876], ["O", 0.43, 0.2194, 0.7283], ["La", 0.282, 0.2874, 0.6945], ["O", 0.1961, 0.4014, 0.2819], ["O", 0.8205, 0.7228, 0.5344], ["O", 0.5337, 0.9437, 0.8205], ["O", 0.9041, 0.6788, 0.6215], ["O", 0.7841, 0.9612, 0.7932], ["Al", 0.2848, 0.5775, 0.592], ["O", 0.9909, 0.3035, 0.6907], ["O", 0.8355, 0.4723, 0.568], ["Al", 0.937, 0.6586, 0.4301], ["Al", 0.7744, 0.0323, 0.2973], ["O", 0.5839, 0.3751, 0.4042], ["La", 0.1816, 0.6509, 0.4897], ["Al", 0.6367, 0.1314, 0.6772], ["Al", 0.0252, 0.328, 0.293], ["O", 0.3164, 0.4935, 0.7456], ["O", 0.5537, 0.7861, 0.3827], ["Al", 0.8503, 0.4273, 0.3319], ["Al", 0.4659, 0.9865, 0.4671], ["Al", 0.9562, 0.4355, 0.5943], ["Al", 0.4913, 0.5762, 0.7528], ["O", 0.1692, 0.6383, 0.7295], ["O", 0.6086, 0.7093, 0.4858], ["O", 0.3444, 0.4808, 0.6224], ["O", 0.1638, 0.0534, 0.5476], ["O", 0.5628, 0.6581, 0.2006], ["Al", 0.6201, 0.5362, 0.6543], ["O", 0.875, 0.5445, 0.3794], ["Al", 0.7067, 0.5317, 0.379], ["O", 0.4162, 0.8928, 0.3263], ["O", 0.4805, 0.9716, 0.6911], ["Al", 0.3158, 0.4968, 0.323], ["O", 0.8994, 0.9092, 0.7125], ["Al", 0.7652, 0.8241, 0.7575], ["O", 0.1131, 0.773, 0.5603], ["O", 0.2751, 0.5924, 0.3693], ["Al", 0.2382, 0.1936, 0.5042], ["Al", 0.6106, 0.7311, 0.3328], ["Al", 0.2705, 0.2258, 0.4109], ["O", 0.994, 0.5161, 0.6524], ["O", 0.9165, 0.1636, 0.2729], ["O", 0.3662, 0.6633, 0.537], ["O", 0.914, 0.5208, 0.7383], ["O", 0.3401, 0.7148, 0.6331], ["O", 0.2637, 0.33, 0.5387], ["La", 0.2217, 0.8153, 0.6524], ["O", 0.3609, 0.8647, 0.4189], ["O", 0.602, 0.2101, 0.6301], ["O", 0.8469, 0.1684, 0.4478], ["O", 0.1836, 0.892, 0.7509], ["O", 0.9559, 0.4331, 0.2875], ["O", 0.4572, 0.8389, 0.2259], ["Al", 0.606, 0.348, 0.7279], ["Al", 0.8838, 0.804, 0.6565], ["O", 0.0705, 0.181, 0.6298], ["O", 0.7045, 0.7103, 0.6568], ["O", 0.5684, 0.4653, 0.5937], ["O", 0.2993, 0.9601, 0.4858], ["La", 0.4819, 0.7473, 0.8607], ["La", 0.7473, 0.9274, 0.4394], ["Al", 0.9304, 0.661, 0.5546], ["O", 0.6922, 0.9427, 0.8901], ["O", 0.8708, 0.9952, 0.5133], ["Al", 0.4641, 0.9539, 0.2675], ["O", 0.1172, 0.5116, 0.5665], ["O", 0.0483, 0.4085, 0.7753], ["La", 0.5335, 0.1795, 0.3538], ["O", 0.0253, 0.321, 0.3639], ["O", 0.3756, 0.2539, 0.4643], ["O", 0.0474, 0.6675, 0.819], ["O", 0.5299, 0.2374, 0.5391], ["Al", 0.0586, 0.7049, 0.7563], ["O", 0.2696, 0.6216, 0.8284], ["O", 0.7471, 0.5342, 0.8714], ["O", 0.7955, 0.7104, 0.7877], ["O", 0.7963, 0.0405, 0.3614], ["O", 0.1316, 0.1725, 0.4532], ["Al", 0.8624, 0.2056, 0.3858], ["O", 0.7115, 0.4617, 0.6781], ["O", 0.0907, 0.7955, 0.4173], ["La", 0.5712, 0.8272, 0.6575], ["O", 0.6632, 0.2235, 0.7325], ["O", 0.2862, 0.7812, 0.8938], ["La", 0.9964, 0.2411, 0.5095], ["La", 0.9537, 0.1664, 0.7613], ["Al", 0.7017, 0.6286, 0.4874], ["O", 0.645, 0.0791, 0.2795], ["Al", 0.0185, 0.4604, 0.7125], ["Al", 0.4565, 0.1595, 0.5973], ["La", 0.8488, 0.4137, 0.8186], ["H", 0.6824, 0.4712, 0.2894], ["H", 0.5956, 0.6013, 0.2134], ["H", 0.6917, 0.1575, 0.2585], ["H", 0.3366, 0.0693, 0.2544], ["H", 0.2849, 0.8395, 0.919], ["H", 0.0413, 0.4504, 0.9129], ["H", 0.7686, 0.9571, 0.9096], ["H", 0.81, 0.6078, 0.8916]]}, "definitions": "The barrier for holes is the channel's valence edge less the insulator's, and that for electrons is the insulator's conduction edge less the channel's. By our own rule, the glass's valence edge passes over one filled level for every 20 anions, which in oxides usually puts it 0.2 to 0.7 eV under the highest, and with nitrogen can put it further. Its conduction edge passes over up to as many empty levels that are spread over fewer than ten atoms.", "run_times": ["r²SCAN and HSE06 on the channel in our DFT code, 2 runs (3 to 12 atoms): 24 to 45 s each on 16 vCPUs (AMD EPYC, Intel Xeon).", "melt, quench and vibrations of the glass with PET-MAD, 6 runs (115 atoms): 1,783 to 2,730 s each on 4 vCPUs (AMD EPYC).", "r²SCAN relaxation of the glass in our DFT code, 6 runs (115 atoms): 101 to 402 s each on 16 vCPUs (AMD EPYC, Intel Xeon).", "levels of the glass in our DFT code, once with HSE06 and twice with dielectric-dependent PBE0, 6 runs (115 atoms): 206 to 384 s each on 16 vCPUs (AMD EPYC, Intel Xeon).", "melt and quench of the film with PET-MAD, 16 runs (147 atoms): 1,744 to 4,597 s each on 4 vCPUs (AMD EPYC).", "relaxation of the sheet on the film with PET-MAD and D3, 16 runs (183 atoms): 332 to 1,284 s each on 4 vCPUs (AMD EPYC, Intel Xeon).", "r²SCAN+rVV10 relaxation of the stack in our DFT code, 16 runs (183 atoms): 75 to 188 s each on 16 vCPUs (AMD EPYC, Intel Xeon)."]}